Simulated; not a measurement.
{"formula": "PbEu2SnTe4", "space_group": "P4/mmm", "property": "orbital make-up of the electronic states", "method": {"name": "r²SCAN+rVV10, with Löwdin's projections of the states", "program": "our DFT code", "known_error": "In our tests on 61 crystals, our DFT code and VASP agreed within 0.05 eV on a centre and 1 point on a share nine times in ten, but another choice of orbitals often changes a share by 10 to 60% of itself, and typically moves a centre by 0.1 eV, or by 0.3 for an early metal's d and 0.7 for a metal's p."}, "notes": ["Our DFT code projects the states on free atoms' orbitals, made orthogonal by Löwdin's method, and our own script averages over energy, so counts and shares are approximate.", "A shell's centre is the mean energy of the middle 80% of its filled states, over all its element's atoms, and its marks are the means around their 10% and 90% points. Its count includes its share of the bonds, so a formally empty shell has one too.", "The shares of the highest filled and the lowest empty state are means over any states that are degenerate with them. Those within 0.3 eV can differ, since a flatter band nearby can outweigh that state.", "The rest of the states lies in shells that aren't named, such as most elements' outer s, or in no orbital, as between the atoms. Most metals' empty p shells aren't projected on, so their neighbours' counts and shares take in part of that weight.", "The d shell of Eu is wide enough to take in part of the neighbours' states, so its weight in the filled states can be too high.", "The remaining notes are on the crystal's structure and ground state.", "r²SCAN can make the volume of a compound of divalent Eu 5% too small.", "r²SCAN puts europium's filled 4f states too high, so the real gap may be much wider than r²SCAN's.", "With spin–orbit coupling a gap in r²SCAN+rVV10 is usually too narrow, so it needn't be nearer the real one than the gap without.", "r²SCAN+rVV10 can choose the wrong magnetic order, or give one to a crystal that really has none."], "values": {"filled_shells": {"Pb 6s": {"electrons_per_atom": 1.9, "centre_eV": -8.5, "lower_mark_eV": -11.1, "upper_mark_eV": -2.9}, "Pb 6p": {"electrons_per_atom": 1.8, "centre_eV": null, "lower_mark_eV": null, "upper_mark_eV": -2.1}, "Eu 5d": {"electrons_per_atom": 1.4, "centre_eV": null, "lower_mark_eV": null, "upper_mark_eV": -2.0}, "Eu 4f": {"electrons_per_atom": 6.9, "centre_eV": -0.15, "lower_mark_eV": -0.2, "upper_mark_eV": -0.1}, "Sn 5s": {"electrons_per_atom": 1.9, "centre_eV": -6.67, "lower_mark_eV": -9.4, "upper_mark_eV": -1.6}, "Sn 5p": {"electrons_per_atom": 1.9, "centre_eV": null, "lower_mark_eV": null, "upper_mark_eV": -1.9}, "Te 5s": {"electrons_per_atom": 1.7, "centre_eV": -11.67, "lower_mark_eV": -12.2, "upper_mark_eV": -9.8}, "Te 5p": {"electrons_per_atom": 4.5, "centre_eV": -3.07, "lower_mark_eV": -4.8, "upper_mark_eV": -1.9}}, "shares_within_0.3_eV_of_the_valence_band_top_percent": {"Eu 4f": 97, "Te 5p": 1}, "shares_within_0.3_eV_of_the_conduction_band_bottom_percent": {"Sn 5p": 47, "Pb 6p": 22, "Eu 4f": 13, "Te 5s": 9, "Te 5p": 4, "Eu 5d": 1, "the rest": 4}, "shares_of_the_highest_filled_state_percent": {"Eu 4f": 92, "Te 5p": 7}, "shares_of_the_lowest_empty_state_percent": {"Sn 5p": 39, "Eu 4f": 31, "Pb 6p": 14, "Te 5s": 12, "Te 5p": 1, "the rest": 3}}, "structure": {"cell": {"a": 4.58, "c": 12.985}, "sites": [["Pb", "1a", 0, 0, 0], ["Eu", "2h", 0.5, 0.5, 0.2504], ["Sn", "1b", 0, 0, 0.5], ["Te", "1c", 0.5, 0.5, 0], ["Te", "1d", 0.5, 0.5, 0.5], ["Te", "2g", 0, 0, 0.253]], "relaxed_in": "r²SCAN+rVV10", "starting_structure": "a calculated one, made by putting other elements into a structure from the Materials Project or the Crystallography Open Database and relaxing it with the learned potential PET-OMat"}, "ground_state": {"method": "r²SCAN+rVV10", "program": "our DFT code", "energy_above_hull_meV_per_atom": 12, "magnetic_order": "antiferromagnetic"}, "notes_on_the_results": {"notes": ["Part of Pb 6p lies far down, among the s bands, which pull its lower mark down to −10.5 eV, and can pull its centre too, which comes out at −4.24 eV, so neither is given as a value.", "Part of Eu 5d lies far down, among the s bands, which pull its lower mark down to −11.7 eV, and can pull its centre too, which comes out at −4.57 eV, so neither is given as a value.", "Part of Sn 5p lies far down, among the s bands, which pull its lower mark down to −10.0 eV, and can pull its centre too, which comes out at −4.12 eV, so neither is given as a value.", "Energies are from the valence-band top, and states are counted down to −12 eV, or −17 for Pb 6s, Pb 6p, Eu 5d, Sn 5s, Sn 5p, Te 5s and Te 5p. A shell may have gaps between its marks, so its centre is a mean and needn't be a level. Weight in a distant band can pull a mark far out, and the centre too.", "These states are calculated without spin–orbit coupling, which would split Eu 4f, Pb 6p, Sn 5p and Te 5p, and could mix or swap the make-up of the band edges."]}, "run_times": {"this_property": ["Our DFT code, r²SCAN+rVV10 single point with density of states (16 atoms, 84 k-points, 360-point k-mesh for the density of states, spin-polarised): 3.5 min on 16 vCPUs (Intel Xeon)."]}}